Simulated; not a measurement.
{"formula": "Ba5RhSb2", "space_group": "Pbam", "property": "relaxed structure and formation energy", "method": {"name": "r²SCAN+rVV10", "program": "dft"}, "notes": ["A learned potential took the relaxation's first steps, and DFT finished it. No distortion of lower symmetry was looked for, except any that an order of spins or orbitals brings, so the crystal may be unstable against one.", "The values with spin–orbit coupling rest on a further run, with no atom moved. All the others leave it out.", "The hull is built from a list of measured and predicted phases of these elements, in the same method. Most of those were relaxed by a learned potential and then loosely by DFT, which in a few left the potential's cell as it was.", "In our tests the cohesive energies of 22 transition metals missed by 0.4 eV per atom on average, and a compound carries its elements' errors in proportion.", "The states at the Fermi level are averaged over about 0.1 eV.", "A label such as Ba1 counts that element's sites, in the structure's order.", "The formation energy is relative to bcc Ba, fcc Rh and rhombohedral Sb.", "Our list of phases has no other structure of this formula, so none was compared."], "structure": {"cell": {"a": 8.861, "b": 13.639, "c": 5.084}, "sites": [["Ba", "2a", 0, 0, 0], ["Ba", "4g", 0.1373, 0.303, 0], ["Ba", "4h", 0.1864, 0.5739, 0.5], ["Rh", "2c", 0, 0.5, 0], ["Sb", "4h", 0.0738, 0.8301, 0.5]], "relaxed_in": "r²SCAN+rVV10", "before_relaxation": {"source": "a guess, made by putting other elements into another crystal's structure, and relaxing or resizing it with learned potentials", "space_group": "Pbam", "cell": {"a": 8.953, "b": 13.676, "c": 5.066}, "sites": [["Ba", "2a", 0, 0, 0], ["Ba", "4g", 0.1489, 0.3034, 0], ["Ba", "4h", 0.1805, 0.5728, 0.5], ["Rh", "2c", 0, 0.5, 0], ["Sb", "4h", 0.0626, 0.8286, 0.5]]}}, "values": {"formation_energy_eV_per_atom": -0.944, "energy_above_hull_meV_per_atom": 0, "cohesive_energy_eV_per_atom": 3.76, "band_gap_eV": 0.0, "states_at_fermi_level_per_eV_per_atom": 0.2, "unenhanced_sommerfeld_coefficient_mJ_per_K2_per_mol_of_atoms": 0.46, "density_g_per_cm3": 5.58, "volume_Å3_per_atom": 38.4, "magnetic_order": "none", "formation_energy_with_spin_orbit_eV_per_atom": -0.944, "band_gap_with_spin_orbit_eV": 0.0, "states_at_fermi_level_with_spin_orbit_per_eV_per_atom": 0.2, "dimensions_of_bonding": 3, "is_polar": false, "nearest_neighbours_Å": {"Ba–Rh": 2.95, "Ba–Sb": 3.5}, "neighbours": {"Ba1": "4 Sb at 3.50 Å and 8 Ba (4 at 3.90, 2 at 4.19 and 2 at 4.31 Å)", "Ba2": "1 Rh at 2.95 Å, 4 Sb (2 at 3.63 and 2 at 3.64 Å) and 6 Ba at 4.18 to 4.32 Å", "Ba3": "2 Rh at 3.19 Å (105° apart), 3 Sb (1 at 3.63, 1 at 3.67 and 1 at 3.95 Å) and 3 Ba (1 at 3.87 and 2 at 3.90 Å)", "Rh": "6 Ba (2 at 2.95 and 4 at 3.19 Å) [octahedron, angles 75 to 105°]", "Sb": "9 Ba at 3.50 to 3.95 Å"}, "lowest_mixture_of_other_formulas": [{"formula": "Ba5Sb3", "space_group": "P6_3/mcm", "share_of_atoms": 0.667, "formation_energy_eV_per_atom": -1.262, "structure_is_from": "the Materials Project"}, {"formula": "Ba3Rh", "space_group": "C2/m", "share_of_atoms": 0.214, "formation_energy_eV_per_atom": -0.191, "structure_is_by_analogy": true}, {"formula": "Ba2Rh3", "space_group": "Cmce", "share_of_atoms": 0.119, "formation_energy_eV_per_atom": -0.186, "structure_is_from": "OQMD"}], "energy_above_that_mixture_meV_per_atom": -39}, "notes_on_the_results": {"notes": ["No moments survive from a start with parallel spins.", "Its electrons could fill whole bands, but these overlap the next by at least 1.45 eV."], "on_the_method": {"known_error": "On compounds with a large volume per atom in our tests, it missed measured formation enthalpies by 0.06 eV per atom and volumes by 1.7% on average. Its competing phases and elements may have used any of our builds. Put on one zero, their energies agreed within 0.13 meV per atom in nine of ten, but about one magnetic run in fifty ended in another state."}}, "run_times": {"relaxation_and_ground_state": ["The learned potential PET-MAD, first guess at the structure, which DFT may not use (16 atoms): 13 s on 4 vCPUs (AMD EPYC).", "r²SCAN+rVV10 single point (16 atoms, 16 k-points, spin-polarised): 30 s on 4 vCPUs (AMD EPYC).", "r²SCAN+rVV10 single point, 2 runs (16 atoms, 72 k-points, light settings): 10 s and 15 s (spin-polarised) on 16 vCPUs (AMD EPYC).", "r²SCAN+rVV10 relaxation, 2 runs (16 atoms): 19 s (144 k-points, 2 steps) and 23 s (60 k-points, 6 steps) on 16 vCPUs (AMD EPYC).", "r²SCAN+rVV10 single point with band energies (16 atoms, 72 k-points, bands at 94 k-points): 33 s on 16 vCPUs (AMD EPYC).", "r²SCAN+rVV10 single point with density of states (16 atoms, 54 k-points, 432-point k-mesh for the density of states): 15 s on 16 vCPUs (AMD EPYC).", "r²SCAN+rVV10+SOC single point with density of states (16 atoms, 54 k-points, 432-point k-mesh for the density of states): 77 s on 16 vCPUs (AMD EPYC).", "Together these used 54 vCPU-minutes."]}}